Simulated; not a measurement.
{"material": "amorphous SiO₂/largely crystalline HfO₂ with an oxide layer of 75% Al and 25% Sr", "family": "dipole layers between amorphous silica and largely crystalline hafnia", "design": {"dopant": "Al", "codopant": "Sr", "share": 25}, "added_cations_1e14_per_cm2": {"Al": 5.44, "Sr": 1.81}, "method": "Learned potentials made this structure. NEP89 quenched the two films, and PET-MAD relaxed them, and then, with every mass set to 25 u, melted the middle of the stack at 5000 K, held it at 3200 K for 4.5 ps, cooled it to 1400 K in 9 ps and then to 100 K, and relaxed it. r²SCAN at 500 eV (PAW, Γ point, dipole correction) then relaxed it for up to 12 steps, towards 0.12 eV/Å. Atoms tagged 0 stayed where the potentials put them, and those tagged 2 moved as one body. The undoped stacks' and crystalline oxides' values were calculated beforehand in the DFT code, with the same PAW files. A threshold shift is the vacuum step of a blank, which is the same stack with a layer of HfO₂, less this stack's.", "check_against_measurements": "This method missed its check: for six elements, differences between mean shifts were 0.32 V off, where 0.25 was allowed and predicting no change gives 0.44. That supports a large change's direction, and not its size. The other quantities are unchecked. Measured with Al alone, in other stacks: +40 mV for each 10¹⁴/cm² (Suarez-Segovia et al., IEEE Electron Device Letters), and +0.12 V for 0.56 nm of its oxide (Zheng et al., IEEE Transactions on Electron Devices, 2022). Measured with Sr alone, in other stacks: the most negative of five caps of unknown dose (Kirsch et al., Applied Physics Letters, 2008), whose shifts were 0.25 to 0.6 V in size (Sivasubramani et al., VLSI Symposium 2007).", "limits": "There is no silicon channel, gate metal or fixed charge, and the layer was put at the interface by hand. The potentials have no explicit long-range electrostatics. PET-MAD's energies favour large dipoles more than r²SCAN's do, so it probably exaggerates differences between layers. The slab's free faces can set its gap. The melt's height is fixed by an assumed volume for each oxide, which the added thickness mostly repeats.", "note": "This is one small glass. Its step scatters from glass to glass by 0.6 to 1.2 V, depending on the layer, so only the mean of many is a prediction. A state's shares are as the DFT code divides it among the atoms, and another division would give other shares.", "zero_of_the_shifts": "The blank only adds HfO₂ to HfO₂, which should shift nothing, yet its vacuum step lies 0.26 ± 0.05 V from that of the stack with no layer, for an unknown cause. So the zero of these shifts is unsure by about that much, and those from the blank were mostly more negative than the measured ones. This layer's mean shift is negative from the blank and positive from the stack with no layer, so the calculation doesn't show which way it moves a threshold.", "threshold_shift_of_all_cells_V": {"mean": -0.218, "standard_error": 0.081, "cells": 128, "mean_from_the_stack_with_no_layer": 0.046}, "r2SCAN": {"vacuum_step_hafnia_less_silica_eV": -1.72, "slab_gap_eV": 4.192, "highest_filled_state_shares": {"O": 0.94, "Si": 0.0, "Hf": 0.04, "Al": 0.02, "Sr": 0.0}, "lowest_empty_state_shares": {"O": 0.41, "Si": 0.0, "Hf": 0.59, "Al": 0.0, "Sr": 0.0}, "threshold_shift_V": 0.112, "largest_force_left_eV_per_angstrom": 0.071, "dopants": {"Al": {"effective_coordination_number": 3.89, "oxygen_bond_angstrom": 1.762, "share_of_its_oxygens_on_Si": 0.47, "share_of_its_oxygens_on_Hf": 0.37}, "Sr": {"effective_coordination_number": 5.22, "oxygen_bond_angstrom": 2.558, "share_of_its_oxygens_on_Si": 0.7, "share_of_its_oxygens_on_Hf": 0.2}}, "Si_O_Si_bridges": 42, "oxygens_on_one_Si": 12, "O_O_bonds": 0}, "structure_from_the_learned_potentials": {"cell_angstrom": [10.5, 10.5, 29.0], "elements": "O O O Si O Si O Si O O O Si Si O Si O Si O O Si O O O Si Si O O O Si Si O Si O Si O Si O Si O Si O O Si O Si O O O O Si O O O O O O O O O O Si O Si O Si O O O O O Si O Hf Hf O Hf O O O O O O Hf O Hf Hf O Hf O Hf O O O O O Hf Hf Hf O O Hf O Hf O O O O Hf Hf O O O Hf O O O Hf O O Hf O O O Hf O O O O O O Hf O Hf O O O Hf O O Hf O O Hf O O O Al O Al O O Sr O Al O Al Sr O Al O Al O O", "tags": "1110100110100011111010010000001110010101011001001011010100111100100011102221121221221211112211121112121211212121221211222122212121112122121212211111111111111111111", "positions_angstrom": [[2.756, 5.772, 10.214], [3.856, 1.887, 12.333], [4.692, 0.426, 10.176], [3.048, 6.274, 8.725], [5.564, 5.508, 9.585], [3.704, 4.766, 6.26], [3.866, 1.414, 7.77], [4.633, 0.476, 11.825], [0.98, 9.845, 12.476], [5.513, 8.206, 5.645], [6.769, 5.544, 11.825], [8.765, 9.824, 6.578], [5.03, 0.634, 8.587], [2.208, 0.648, 5.821], [2.29, 9.11, 11.819], [6.027, 0.4, 12.614], [5.601, 7.088, 9.24], [9.454, 8.099, 12.376], [8.457, 1.572, 10.114], [8.962, 6.721, 6.769], [4.664, 6.886, 12.368], [8.94, 5.704, 8.049], [10.147, 10.12, 5.733], [4.552, 5.981, 16.11], [7.987, 1.631, 8.564], [7.657, 6.452, 5.798], [0.04, 3.918, 9.206], [5.44, 9.821, 7.696], [5.764, 9.775, 6.089], [8.961, 4.293, 8.845], [8.844, 8.829, 14.809], [8.625, 7.697, 13.738], [0.875, 1.32, 9.398], [3.611, 1.467, 6.17], [2.461, 5.691, 5.657], [6.173, 7.1, 11.987], [8.666, 0.412, 7.768], [8.98, 1.786, 11.624], [1.766, 6.825, 7.904], [0.961, 10.188, 9.404], [6.324, 6.992, 7.843], [7.878, 4.239, 10.067], [3.663, 3.296, 11.486], [6.371, 1.542, 8.637], [6.106, 6.777, 6.237], [9.069, 0.278, 12.299], [8.414, 3.063, 7.915], [5.112, 5.533, 5.834], [2.208, 9.542, 10.22], [1.471, 6.856, 6.295], [6.315, 7.826, 10.506], [10.154, 9.578, 10.205], [4.819, 0.511, 5.493], [3.351, 4.482, 12.55], [8.879, 8.308, 7.174], [5.25, 3.45, 10.942], [3.632, 4.993, 7.88], [3.628, 3.132, 5.847], [2.138, 7.564, 12.167], [10.415, 2.566, 11.494], [10.02, 9.519, 11.841], [7.065, 7.665, 13.197], [1.202, 9.896, 6.24], [1.726, 8.403, 5.76], [6.372, 4.575, 10.568], [1.096, 9.805, 7.844], [4.09, 7.516, 8.924], [7.354, 10.024, 5.761], [7.964, 2.472, 12.687], [2.39, 3.09, 10.486], [0.827, 2.766, 10.134], [10.402, 6.494, 6.027], [4.123, 9.43, 23.073], [9.38, 9.425, 23.085], [5.27, 0.676, 23.507], [3.051, 9.45, 19.382], [1.702, 4.181, 19.797], [0.344, 2.424, 21.688], [4.243, 4.182, 19.588], [5.595, 5.928, 21.688], [5.266, 4.179, 23.502], [4.225, 7.667, 19.496], [4.119, 5.926, 23.072], [8.126, 2.425, 21.502], [5.618, 0.66, 18.286], [1.461, 0.676, 21.97], [6.957, 4.05, 19.764], [0.422, 7.833, 17.948], [1.752, 0.74, 19.794], [8.302, 5.947, 19.334], [0.346, 9.426, 21.69], [8.121, 5.928, 21.501], [1.631, 9.458, 17.962], [9.482, 4.215, 19.603], [9.498, 0.635, 19.478], [1.456, 7.675, 21.966], [5.663, 4.161, 18.152], [3.08, 2.426, 19.37], [4.276, 5.812, 17.743], [2.83, 0.681, 23.445], [0.488, 0.771, 17.936], [0.023, 7.671, 23.5], [3.029, 5.96, 19.414], [5.265, 7.677, 23.503], [1.764, 2.493, 17.81], [6.912, 9.498, 17.887], [8.084, 0.677, 23.463], [5.69, 7.827, 18.071], [4.12, 2.426, 23.075], [4.255, 0.716, 19.724], [2.869, 5.923, 21.483], [6.206, 2.3, 14.815], [1.457, 4.174, 21.968], [2.875, 9.437, 21.485], [4.432, 9.563, 17.826], [5.601, 9.429, 21.693], [8.408, 2.411, 19.381], [9.547, 9.45, 17.515], [2.826, 4.178, 23.441], [9.378, 2.422, 23.084], [0.341, 5.924, 21.684], [9.46, 7.677, 19.412], [8.081, 7.677, 23.458], [6.711, 4.177, 21.984], [0.023, 4.173, 23.502], [8.155, 0.858, 15.232], [2.873, 2.424, 21.484], [8.346, 3.924, 15.749], [2.827, 7.678, 23.435], [9.71, 2.48, 17.785], [8.347, 9.425, 19.327], [6.794, 5.944, 18.009], [9.375, 5.923, 23.084], [6.974, 7.735, 19.822], [8.08, 4.176, 23.458], [8.13, 9.434, 21.502], [0.41, 4.114, 18.119], [0.027, 0.674, 23.505], [1.705, 7.649, 19.798], [6.715, 0.678, 21.987], [1.678, 5.93, 17.861], [5.6, 2.427, 21.694], [6.71, 7.678, 21.985], [9.508, 5.806, 17.581], [7.035, 2.324, 17.7], [3.166, 5.751, 15.315], [7.12, 1.22, 13.696], [8.892, 6.218, 14.398], [9.39, 10.13, 15.76], [5.332, 7.366, 16.079], [0.328, 0.571, 16.003], [3.773, 2.934, 14.932], [0.566, 4.593, 15.924], [9.417, 5.3, 15.832], [0.661, 7.42, 16.025], [1.612, 6.0, 16.023], [6.972, 4.573, 13.961], [6.968, 0.733, 19.828], [3.146, 6.186, 11.861], [5.391, 4.594, 15.921], [7.629, 2.381, 16.006], [4.509, 2.375, 17.737], [3.667, 9.79, 12.35]]}, "structure_after_r2SCAN": {"cell_angstrom": [10.5, 10.5, 29.0], "elements": "O O O Si O Si O Si O O O Si Si O Si O Si O O Si O O O Si Si O O O Si Si O Si O Si O Si O Si O Si O O Si O Si O O O O Si O O O O O O O O O O Si O Si O Si O O O O O Si O Hf Hf O Hf O O O O O O Hf O Hf Hf O Hf O Hf O O O O O Hf Hf Hf O O Hf O Hf O O O O Hf Hf O O O Hf O O O Hf O O Hf O O O Hf O O O O O O Hf O Hf O O O Hf O O Hf O O Hf O O O Al O Al O O Sr O Al O Al Sr O Al O Al O O", "tags": "1110100110100011111010010000001110010101011001001011010100111100100011102221121221221211112211121112121211212121221211222122212121112122121212211111111111111111111", "positions_angstrom": [[2.749, 5.789, 10.22], [3.783, 1.916, 12.277], [4.644, 0.45, 10.154], [3.048, 6.274, 8.725], [5.576, 5.545, 9.598], [3.704, 4.766, 6.26], [3.866, 1.414, 7.77], [4.573, 0.515, 11.79], [0.971, 9.881, 12.457], [5.513, 8.206, 5.645], [6.931, 5.775, 11.721], [8.765, 9.824, 6.578], [5.03, 0.634, 8.587], [2.208, 0.648, 5.821], [2.265, 9.124, 11.805], [5.974, 0.498, 12.556], [5.591, 7.114, 9.215], [9.348, 8.256, 12.332], [8.483, 1.604, 10.102], [8.962, 6.721, 6.769], [4.686, 6.761, 12.343], [8.94, 5.704, 8.049], [10.147, 10.12, 5.733], [4.188, 6.336, 15.866], [7.987, 1.631, 8.564], [7.657, 6.452, 5.798], [0.04, 3.918, 9.206], [5.44, 9.821, 7.696], [5.764, 9.775, 6.089], [8.961, 4.293, 8.845], [8.572, 9.141, 14.69], [8.406, 7.986, 13.638], [0.929, 1.349, 9.408], [3.611, 1.467, 6.17], [2.461, 5.691, 5.657], [6.129, 7.239, 11.895], [8.666, 0.412, 7.768], [8.966, 1.892, 11.614], [1.766, 6.825, 7.904], [0.966, 10.218, 9.393], [6.324, 6.992, 7.843], [7.885, 4.24, 10.068], [3.648, 3.356, 11.492], [6.371, 1.542, 8.637], [6.106, 6.777, 6.237], [9.106, 0.414, 12.31], [8.414, 3.063, 7.915], [5.112, 5.533, 5.834], [2.19, 9.524, 10.205], [1.471, 6.856, 6.295], [6.225, 7.967, 10.437], [10.14, 9.664, 10.187], [4.819, 0.511, 5.493], [3.248, 4.49, 12.593], [8.879, 8.308, 7.174], [5.279, 3.614, 11.116], [3.632, 4.993, 7.88], [3.628, 3.132, 5.847], [2.133, 7.586, 12.187], [10.423, 2.638, 11.491], [9.998, 9.641, 11.816], [6.87, 8.007, 13.07], [1.202, 9.896, 6.24], [1.726, 8.403, 5.76], [6.427, 4.677, 10.601], [1.096, 9.805, 7.844], [4.09, 7.516, 8.924], [7.354, 10.024, 5.761], [7.889, 2.613, 12.591], [2.405, 3.159, 10.457], [0.842, 2.797, 10.131], [10.402, 6.494, 6.027], [3.778, 9.82, 22.834], [9.034, 9.815, 22.846], [4.924, 1.067, 23.268], [2.733, 9.83, 19.145], [1.37, 4.567, 19.568], [-0.002, 2.815, 21.45], [3.912, 4.567, 19.352], [5.25, 6.319, 21.449], [4.92, 4.57, 23.263], [3.893, 8.046, 19.238], [3.774, 6.317, 22.834], [7.78, 2.816, 21.263], [5.288, 1.037, 18.068], [1.115, 1.067, 21.732], [6.62, 4.44, 19.529], [0.103, 8.215, 17.741], [1.418, 1.137, 19.559], [7.956, 6.326, 19.103], [0.001, 9.817, 21.451], [7.775, 6.319, 21.262], [1.318, 9.839, 17.749], [9.151, 4.593, 19.39], [9.158, 1.019, 19.272], [1.11, 8.066, 21.728], [5.323, 4.544, 17.917], [2.752, 2.814, 19.135], [3.926, 6.185, 17.502], [2.484, 1.072, 23.207], [0.165, 1.154, 17.735], [-0.323, 8.062, 23.261], [2.695, 6.343, 19.173], [4.92, 8.068, 23.265], [1.438, 2.884, 17.581], [6.586, 9.88, 17.648], [7.738, 1.068, 23.225], [5.355, 8.214, 17.808], [3.775, 2.817, 22.836], [3.921, 1.1, 19.498], [2.523, 6.314, 21.245], [5.956, 2.571, 14.657], [1.111, 4.565, 21.729], [2.529, 9.828, 21.246], [4.102, 9.951, 17.586], [5.255, 9.82, 21.454], [8.076, 2.794, 19.165], [9.245, 9.844, 17.328], [2.48, 4.568, 23.202], [9.032, 2.813, 22.846], [-0.005, 6.314, 21.446], [9.12, 8.053, 19.19], [7.735, 8.068, 23.219], [6.366, 4.568, 21.745], [-0.323, 4.564, 23.264], [7.916, 1.174, 15.134], [2.528, 2.815, 21.245], [7.979, 4.258, 15.616], [2.481, 8.069, 23.197], [9.371, 2.853, 17.564], [8.011, 9.805, 19.1], [6.453, 6.319, 17.771], [9.029, 6.313, 22.845], [6.627, 8.12, 19.578], [7.734, 4.566, 23.219], [7.784, 9.825, 21.264], [0.084, 4.493, 17.909], [-0.319, 1.064, 23.266], [1.373, 8.031, 19.566], [6.37, 1.068, 21.749], [1.344, 6.308, 17.632], [5.254, 2.818, 21.455], [6.365, 8.068, 21.746], [9.173, 6.171, 17.382], [6.693, 2.682, 17.515], [2.806, 6.156, 15.068], [6.93, 1.478, 13.6], [8.571, 6.506, 14.284], [9.162, 10.46, 15.569], [5.004, 7.705, 15.834], [0.087, 0.919, 15.803], [3.466, 3.081, 14.871], [0.229, 4.958, 15.74], [9.067, 5.596, 15.67], [0.356, 7.833, 15.824], [1.258, 6.386, 15.784], [6.556, 4.845, 13.85], [6.627, 1.106, 19.607], [3.099, 6.191, 11.872], [4.991, 4.918, 15.72], [7.357, 2.687, 15.863], [4.166, 2.741, 17.497], [3.654, 9.795, 12.319]]}, "run_times": ["melt and quench of 2 cells with the learned potential PET-MAD, 64 runs (163 atoms): 3,071 to 5,896 s each on 4 vCPUs (AMD EPYC, Intel Xeon).", "r²SCAN relaxation, 128 runs (163 atoms): 116 to 960 s each on 16 vCPUs (AMD EPYC, Intel Xeon).", "HSE06 single point, 4 runs (163 atoms): 497 to 855 s each on 16 vCPUs (AMD EPYC, Intel Xeon)."]}